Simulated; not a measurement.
{"formula": "Ba5(BO3)3F", "space_group": "Pnma", "property": "relaxed structure and ground state", "method": {"name": "optB86b-vdW", "program": "VASP 6.6.1", "in_general": "The crystal is relaxed with density functional theory in VASP, a plane-wave PAW code, using optB86b-vdW, a nonlocal van der Waals functional, with spin. DFT starts from a learned potential's guess (PET-MAD or PET-OMat) where that lies near the starting structure, and from the starting structure too where the guess goes far. A few collinear magnetic orders are tried wherever a moment survives, and the relaxation keeps the starting symmetry unless such an order lowers it. All this is at 0 K, for perfectly ordered crystals, without zero-point energy, spin–orbit coupling or a Hubbard U. VASP gives the energies, forces and stresses, and our own optimiser moves the atoms and the cell, with the stress corrected for the finite cutoff."}, "structure": {"cell": {"a": 7.578, "b": 14.747, "c": 10.295}, "sites": [["Ba", "4c", 0.2106, 0.25, 0.0218], ["Ba", "8d", 0.028, 0.6104, 0.2511], ["Ba", "8d", 0.2406, 0.1194, 0.3739], ["B", "4c", 0.2181, 0.25, 0.6142], ["B", "8d", 0.1987, 0.0401, 0.0599], ["O", "4c", 0.0618, 0.25, 0.5446], ["O", "4c", 0.2168, 0.25, 0.75], ["O", "4c", 0.3787, 0.25, 0.5496], ["O", "8d", 0.0879, 0.088, 0.1433], ["O", "8d", 0.2163, 0.0376, 0.6045], ["O", "8d", 0.225, 0.0689, 0.9323], ["F", "4c", 0.398, 0.25, 0.2357]], "relaxed_in": "optB86b-vdW", "starting_structure": "a measured one from the Crystallography Open Database", "before_relaxation": {"space_group": "Pnma", "cell": {"a": 7.608, "b": 14.83, "c": 10.287}, "sites": [["Ba", "4c", 0.2123, 0.25, 0.0207], ["Ba", "8d", 0.0262, 0.6101, 0.2517], ["Ba", "8d", 0.2441, 0.1195, 0.3737], ["B", "4c", 0.2194, 0.25, 0.6147], ["B", "8d", 0.1996, 0.0407, 0.0597], ["O", "4c", 0.0654, 0.25, 0.5461], ["O", "4c", 0.2187, 0.25, 0.7494], ["O", "4c", 0.3794, 0.25, 0.5507], ["O", "8d", 0.0919, 0.0884, 0.1428], ["O", "8d", 0.2193, 0.0373, 0.6052], ["O", "8d", 0.2265, 0.0685, 0.9336], ["F", "4c", 0.3984, 0.25, 0.2351]]}}, "values": {"volume_Å3_per_atom": 15.98, "density_g_per_cm3": 5.09, "formation_energy_eV_per_atom": -3.079, "band_gap_eV": 4.18, "least_direct_gap_eV": 4.18, "magnetic_order": "none"}, "measured": ["Measured at an unlisted temperature: a = 7.608 Å, b = 14.830 Å and c = 10.287 Å (Rashchenko et al., Journal of Applied Crystallography, 2013; COD 2300387). The relaxed volume is 0.9% smaller. In the measured cell, the relaxed fractional coordinates put every atom within 0.04 Å of its measured place."], "notes_on_the_results": {"notes": ["Relaxed Ba₅(BO₃)₃F: space group Pnma, 72 atoms in the primitive cell, 15.98 Å³ per atom, 5.09 g/cm³", "Neighbours: Ba1 has 7 O at 2.62 to 2.85 Å and 1 F at 2.62 Å [1 more F at 3.44 Å]. Ba2 has 9 O at 2.61 to 3.16 Å. Ba3 has 6 O at 2.67 to 2.94 Å and 2 F at 2.67 and 3.42 Å [1 more O at 3.63 Å]. B1 and B2 have 3 O at 1.38 to 1.40 Å. O1, O2 and O3 have 1 B at 1.38 to 1.40 Å and 5 Ba at 2.62 to 3.02 Å. O4 and O6 have 1 B at 1.39 Å and 4 Ba at 2.68 to 3.16 Å. O5 has 1 B at 1.39 Å and 3 Ba (1 at 2.61, 1 at 2.67 and 1 at 2.68 Å). F has 6 Ba (3 at 2.62 to 2.67 and 3 at 3.42 to 3.44 Å). The shortest Ba–B distance is 3.07 Å and Ba–Ba 3.79 Å.", "Formation energy: −3.079 eV per atom, from bcc Ba (space group Im-3m), α-rhombohedral B (space group R-3m), O₂ molecules and F₂ molecules.", "Magnetism: no moments survive from a start with parallel spins.", "Band gap (optB86b-vdW): 4.18 eV, direct, at Γ."]}, "run_times": {"this_calculation": ["The learned potential PET-MAD, first guess at the structure, which DFT may not use (72 atoms): 19 s on 4 vCPUs (AMD EPYC).", "VASP, optB86b-vdW single point, 2 runs (72 atoms): 9.5 min (4 k-points, spin-polarised, light settings) and 13 min (16 k-points) on 32 vCPUs (AMD EPYC).", "The learned potential PET-OMat, finite-difference Hessian to precondition DFT's relaxation (72 atoms): 19 s on 4 vCPUs (AMD EPYC).", "VASP, optB86b-vdW relaxation (72 atoms, 4 k-points, 5 steps): 20 min on 32 vCPUs (AMD EPYC).", "VASP, optB86b-vdW single point with band energies (72 atoms, 12 k-points, bands at 32 k-points): 30 min on 32 vCPUs (AMD EPYC).", "Together these used 39 vCPU-hours."]}}